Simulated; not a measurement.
{"formula": "YbCmTe3", "space_group": "Cmcm", "property": "orbital make-up of the electronic states", "method": {"name": "r²SCAN+rVV10, with Löwdin's projections of the states", "program": "our DFT code", "known_error": "In our tests on 61 crystals, our DFT code and VASP agreed within 0.05 eV on a centre and 1 point on a share nine times in ten, but another choice of orbitals often changes a share by 10 to 60% of itself, and typically moves a centre by 0.1 eV, or by 0.3 for an early metal's d and 0.7 for a metal's p."}, "notes": ["Our DFT code projects the states on free atoms' orbitals, made orthogonal by Löwdin's method, and our own script averages over energy, so counts and shares are approximate.", "A shell's centre is the mean energy of the middle 80% of its filled states, over all its element's atoms, and its marks are the means around their 10% and 90% points. Its count includes its share of the bonds, so a formally empty shell has one too.", "Energies are from the Fermi level, and states are counted down to −12 eV, or −17 for Yb 5d, Cm 6d, Te 5s and Te 5p. A shell may have gaps between its marks, so its centre is a mean and needn't be a level. Weight in a distant band can pull a mark far out, and the centre too.", "In reality the 5f states of Cm are much changed by spin–orbit coupling and by correlation, which are left out, so their figures are only a rough guide.", "Densities of states are of both spins, and are converged to about 5%, except beside narrow peaks and in dips. Those at the Fermi level are averaged over about 0.1 eV, so beside a steep edge they take in its tail.", "The rest of the states lies in shells that aren't named, such as most elements' outer s, or in no orbital, as between the atoms. Most metals' empty p shells aren't projected on, so their neighbours' counts and shares take in part of that weight.", "The d shells of Yb and Cm are wide enough to take in part of the neighbours' states, so their weight in the filled states and at the Fermi level can be too high.", "These states are calculated without spin–orbit coupling, which would split Te 5p and Yb 4f.", "The remaining notes are on the crystal's structure and ground state.", "Nearly all the compounds of Cm from which the hull is built are copies of like elements' compounds, so a missing competing phase is likelier than usual.", "r²SCAN binds trivalent Yb too weakly, by about 0.6 eV for each Yb atom beyond its usual error, and divalent YbCl₂ by 0.4, in our tests against measurement. It also puts Yb's filled 4f levels too high, which narrows the gap of a compound of divalent Yb or closes it.", "r²SCAN+rVV10 can give a metal moments that are too large, or that the real one lacks, and can choose the wrong order."], "caution": "The crystal's structure or ground state is in some doubt; see the notes after the results.", "structure": {"cell": {"a": 4.252, "b": 14.122, "c": 10.639}, "sites": [["Yb", "4a", 0, 0, 0], ["Cm", "4c", 0, 0.2485, 0.25], ["Te", "4c", 0, 0.908, 0.25], ["Te", "8f", 0, 0.352, 0.5669]], "relaxed_in": "r²SCAN+rVV10", "starting_structure": "a guess, made by putting other elements into another crystal's structure, with its cell estimated from like compounds, by learned potentials and a fit to DFT's volumes"}, "values": {"filled_shells": {"Yb 5d": {"electrons_per_atom": 1.9, "centre_eV": null, "lower_mark_eV": null, "upper_mark_eV": -0.9}, "Yb 4f": {"electrons_per_atom": 13.5, "centre_eV": -1.02, "lower_mark_eV": -1.6, "upper_mark_eV": -0.5}, "Cm 6d": {"electrons_per_atom": 2.0, "centre_eV": null, "lower_mark_eV": null, "upper_mark_eV": -0.7}, "Cm 5f": {"electrons_per_atom": 7.1, "centre_eV": -3.32, "lower_mark_eV": -3.5, "upper_mark_eV": -2.9}, "Te 5s": {"electrons_per_atom": 1.6, "centre_eV": -10.42, "lower_mark_eV": -11.0, "upper_mark_eV": -9.5}, "Te 5p": {"electrons_per_atom": 4.4, "centre_eV": -1.97, "lower_mark_eV": -3.6, "upper_mark_eV": -0.6}}, "states_at_the_fermi_level_per_eV_per_atom": 0.87, "mean_states_per_eV_per_atom_in_ranges_from_the_fermi_level": {"−1.5 to 0 eV": 2.44, "−0.3 to 0 eV": 0.87, "0 to 0.3 eV": 0.52, "0 to 1.5 eV": 0.14}, "shares_at_the_fermi_level_percent": {"Yb 4f": 66, "Te 5p": 28, "Yb 5d": 2, "Cm 6d": 2, "Cm 5f": 1, "the rest": 1}, "states_at_the_fermi_level_per_eV_per_atom_of_its_element": {"Yb 5d": 0.091, "Yb 4f": 2.87, "Cm 6d": 0.073, "Cm 5f": 0.056, "Te 5s": 0.006, "Te 5p": 0.41}}, "ground_state": {"method": "r²SCAN+rVV10", "program": "our DFT code", "energy_above_hull_meV_per_atom": 73, "magnetic_order": "ferromagnetic", "kind_of_order_is_decided_in_this_method": false}, "notes_on_the_results": {"notes": ["Part of Yb 5d lies far down, among the s bands, which pull its lower mark down to −10.5 eV, and can pull its centre too, which comes out at −3.87 eV, so neither is given as a value.", "Part of Cm 6d lies far down, among the s bands, which pull its lower mark down to −10.0 eV, and can pull its centre too, which comes out at −2.85 eV, so neither is given as a value.", "Within 1.5 eV of the Fermi level the density of states, per eV and atom and averaged over about 0.1 eV, is highest (5.47) at −1.15 eV. It stays above half of that from −1.33 to −0.93 eV. Unaveraged, it is under 0.002, as in a gap or a very light band, from about +0.83 to +1.18 eV.", "The remaining notes are on the crystal's structure and ground state.", "The magnetic order is undecided, since the lowest states are too close to rank with confidence.", "With an open 4f shell on Yb, the crystal may really have a gap: in our tests r²SCAN left none in NaYbS₂, to which HSE06 gave 2.2 eV."]}, "run_times": {"this_property": ["Our DFT code, r²SCAN+rVV10 single point with density of states (10 atoms, 324 k-points, 1,792-point k-mesh for the density of states, spin-polarised): 5.5 min on 16 vCPUs (Intel Xeon)."]}}